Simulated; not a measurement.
{"formula": "SrMgF4", "space_group": "P2_1", "property": "relaxed structure and ground state", "method": {"name": "HSEsol", "program": "dft", "in_general": "The crystal is relaxed with density functional theory in a plane-wave PAW code, using HSEsol, a hybrid of PBEsol with a quarter of exact exchange at short range, with spin. DFT starts from a learned potential's guess (PET-MAD or PET-OMat) where that lies near the starting structure, and from the starting structure too where the guess goes far. A few collinear magnetic orders are tried wherever a moment survives, and the relaxation keeps the starting symmetry unless such an order lowers it. All this is at 0 K, for perfectly ordered crystals, without zero-point energy, spin–orbit coupling, a Hubbard U or long-range dispersion forces. Here r²SCAN relaxes each crystal first and searches its magnetic orders. HSEsol then relaxes it again on a coarser k-mesh, and its energy is corrected to the usual mesh by the change that r²SCAN shows between the two. In HSE06, where we tested it, that leaves an error of about 2 meV per atom in an insulator, and up to 20 in a metal. Where both functionals give a crystal no moments and a gap of over 0.15 eV, and r²SCAN shows that the coarser mesh displaces its structure, that is corrected in the same way.", "caveats": ["HSEsol keeps HSE06's screening length, which HSE06's authors chose partly by its agreement with 13 solids' measured band gaps, and this crystal may have been among them."]}, "values": {"volume_Å3_per_atom": 12.95, "density_g_per_cm3": 4.02, "formation_energy_eV_per_atom": -3.902, "band_gap_eV": 9.09, "least_direct_gap_eV": 9.09, "magnetic_order": "none"}, "structure": {"cell": {"a": 7.447, "b": 16.752, "c": 7.733, "beta": 104.92}, "sites": [["Sr", "2a", 0.1563, 0, 0.1627], ["Sr", "2a", 0.1472, 0.6701, 0.6594], ["Sr", "2a", 0.1669, 0.335, 0.6652], ["Sr", "2a", 0.1815, 0.6803, 0.1676], ["Sr", "2a", 0.2118, 0.0182, 0.6825], ["Sr", "2a", 0.2307, 0.3546, 0.1825], ["Mg", "2a", 0.3269, 0.86, 0.4564], ["Mg", "2a", 0.3273, 0.8575, 0.9561], ["Mg", "2a", 0.3322, 0.1938, 0.9596], ["Mg", "2a", 0.3394, 0.1931, 0.4564], ["Mg", "2a", 0.3391, 0.525, 0.4622], ["Mg", "2a", 0.3431, 0.5256, 0.9587], ["F", "2a", 0.0896, 0.9201, 0.8718], ["F", "2a", 0.0962, 0.5845, 0.3859], ["F", "2a", 0.0985, 0.9249, 0.428], ["F", "2a", 0.1002, 0.2593, 0.9271], ["F", "2a", 0.1135, 0.2605, 0.3751], ["F", "2a", 0.1114, 0.5892, 0.914], ["F", "2a", 0.1607, 0.7656, 0.4279], ["F", "2a", 0.171, 0.1003, 0.4013], ["F", "2a", 0.1719, 0.4337, 0.9025], ["F", "2a", 0.1786, 0.0985, 0.9387], ["F", "2a", 0.2132, 0.4257, 0.4469], ["F", "2a", 0.2108, 0.7559, 0.9097], ["F", "2a", 0.2741, 0.1915, 0.6919], ["F", "2a", 0.2765, 0.8596, 0.1941], ["F", "2a", 0.3355, 0.5483, 0.7095], ["F", "2a", 0.3473, 0.5063, 0.2112], ["F", "2a", 0.381, 0.8718, 0.719], ["F", "2a", 0.3808, 0.2081, 0.2186], ["F", "2a", 0.4194, 0.9733, 0.4551], ["F", "2a", 0.423, 0.9689, 0.0052], ["F", "2a", 0.4296, 0.3063, 0.9501], ["F", "2a", 0.4338, 0.6346, 0.4446], ["F", "2a", 0.4509, 0.2989, 0.5246], ["F", "2a", 0.4515, 0.6306, 0.0399]], "relaxed_in": "HSEsol", "starting_structure": "a measured one from the Crystallography Open Database", "before_relaxation": {"space_group": "P2_1", "cell": {"a": 7.493, "b": 16.925, "c": 7.825, "beta": 105.04}, "sites": [["Sr", "2a", 0.1619, 0, 0.1651], ["Sr", "2a", 0.1635, 0.6701, 0.6649], ["Sr", "2a", 0.1692, 0.3342, 0.6655], ["Sr", "2a", 0.1836, 0.6773, 0.1689], ["Sr", "2a", 0.2084, 0.0159, 0.6802], ["Sr", "2a", 0.2217, 0.3509, 0.1805], ["Mg", "2a", 0.329, 0.8571, 0.4579], ["Mg", "2a", 0.3296, 0.8553, 0.9568], ["Mg", "2a", 0.3317, 0.1908, 0.9597], ["Mg", "2a", 0.3367, 0.1904, 0.4568], ["Mg", "2a", 0.3366, 0.5228, 0.4621], ["Mg", "2a", 0.3408, 0.523, 0.9577], ["F", "2a", 0.0934, 0.9186, 0.8749], ["F", "2a", 0.0952, 0.5835, 0.3906], ["F", "2a", 0.0993, 0.922, 0.4246], ["F", "2a", 0.1006, 0.2561, 0.9221], ["F", "2a", 0.1079, 0.2565, 0.3804], ["F", "2a", 0.1103, 0.5874, 0.9095], ["F", "2a", 0.1631, 0.7637, 0.4274], ["F", "2a", 0.1717, 0.0972, 0.4035], ["F", "2a", 0.1715, 0.4314, 0.9036], ["F", "2a", 0.1778, 0.0958, 0.9344], ["F", "2a", 0.2035, 0.4248, 0.4416], ["F", "2a", 0.2036, 0.7564, 0.9114], ["F", "2a", 0.2838, 0.1893, 0.6962], ["F", "2a", 0.2872, 0.8586, 0.1963], ["F", "2a", 0.3337, 0.5418, 0.7102], ["F", "2a", 0.3437, 0.5101, 0.2099], ["F", "2a", 0.3753, 0.867, 0.719], ["F", "2a", 0.3776, 0.2042, 0.2174], ["F", "2a", 0.4252, 0.97, 0.4613], ["F", "2a", 0.4286, 0.966, 0.0008], ["F", "2a", 0.4302, 0.3029, 0.9537], ["F", "2a", 0.4351, 0.6329, 0.4534], ["F", "2a", 0.4467, 0.297, 0.5192], ["F", "2a", 0.4481, 0.6293, 0.0251]]}}, "measured": ["Measured at 298 K: a = 7.493 Å, b = 16.925 Å, c = 7.825 Å and β = 105.04° (Ishizawa et al., Acta Crystallographica C, 2001; COD 2012071). The relaxed volume is 2.7% smaller. In the measured cell, the relaxed fractional coordinates put every atom within 0.13 Å of its measured place."], "notes_on_the_results": {"notes": ["Relaxed SrMgF₄: space group P2_1, 72 atoms in the primitive cell, 12.95 Å³ per atom, 4.02 g/cm³", "Neighbours: Sr1 and Sr3 have 9 F at 2.36 to 2.68 Å. Sr2 has 7 F at 2.36 to 2.57 Å [1 more F at 3.08 Å]. Sr4 has 10 F (7 at 2.42 to 2.59 and 3 at 2.94 to 3.15 Å) [1 more F at 3.71 Å]. Sr5 has 10 F at 2.46 to 3.18 Å [2 more F at 3.42 to 3.43 Å]. Sr6 has 10 F at 2.40 to 2.88 Å. Mg1, Mg2, Mg3, Mg4, Mg5 and Mg6 have 6 F at 1.90 to 2.03 Å [MgF₆ octahedron, angles 77 to 102°]. F1, F2, F3, F4, F5, F6, F7, F8 and F9 have 1 Mg at 1.97 to 2.02 Å and 3 Sr at 2.42 to 2.63 Å. F10 has 1 Mg at 1.95 Å and 3 Sr (1 at 2.43, 1 at 2.46 and 1 at 2.94 Å). F11 and F12 have 1 Mg at 1.90 Å and 2 Sr at 2.36 to 2.42 Å. F13 and F14 have 2 Mg at 1.97 to 2.00 Å (154 to 159° apart) and 2 Sr (1 at 2.51 to 2.52 and 1 at 2.94 to 3.08 Å). F15, F18, F22 and F24 have 2 Mg at 1.93 to 1.98 Å (137 to 157° apart) and 1 Sr at 2.45 to 2.68 Å. F16 has 2 Mg at 1.97 and 1.98 Å (161° apart) and 3 Sr (1 at 2.68, 1 at 3.15 and 1 at 3.18 Å). F17, F19, F20, F21 and F23 have 2 Mg at 1.92 to 2.03 Å (134 to 154° apart) and 2 Sr at 2.59 to 2.88 Å. The shortest Sr–Mg distance is 3.28 Å, Mg–Mg 3.64 Å and Sr–Sr 3.85 Å.", "Formation energy: −3.902 eV per atom, from fcc Sr (space group Fm-3m, ferromagnetic in the lowest state that our search found in HSEsol, unlike the real metal), hcp Mg (space group P6_3/mmc) and F₂ molecules.", "Magnetism: no moments.", "r²SCAN had relaxed the crystal to 13.21 Å³ per atom.", "Band gap (HSEsol): 9.09 eV, direct, at Γ. On this structure r²SCAN's gap is 7.86 eV, and direct."]}, "run_times": {"this_calculation": ["The learned potential PET-MAD, first guess at the structure, which DFT may not use (72 atoms): 14 s on 4 vCPUs (Intel Xeon).", "r²SCAN single point, 3 runs (72 atoms): from 52 s (12 k-points, spin-polarised) to 1.7 min (48 k-points) on 16 vCPUs, summing to 3.9 min.", "r²SCAN single point (72 atoms, 6 k-points): 28 s on 4 vCPUs (AMD EPYC).", "r²SCAN relaxation (72 atoms, 12 k-points, 4 steps): 42 s on 16 vCPUs (Intel Xeon).", "HSEsol relaxation (72 atoms, 6 k-points, 5 steps): 16 min on 32 vCPUs (AMD EPYC).", "r²SCAN single point with band energies, 2 runs (72 atoms, 12 k-points): 35 s (bands at 5 k-points) and 95 s (bands at 42 k-points) on 16 vCPUs (AMD EPYC).", "HSEsol single point (72 atoms, 6 k-points): 2.2 min on 32 vCPUs (AMD EPYC).", "Together these used 12 vCPU-hours."]}}